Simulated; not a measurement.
{"formula": "ScIr4Al3", "space_group": "P4/mmm", "property": "orbital make-up of the electronic states", "method": {"name": "r²SCAN, with Löwdin's projections of the states", "program": "our DFT code", "known_error": "In our tests on 61 crystals, our DFT code and VASP agreed within 0.05 eV on a centre and 1 point on a share nine times in ten, but another choice of orbitals often changes a share by 10 to 60% of itself, and typically moves a centre by 0.1 eV, or by 0.3 for an early metal's d and 0.7 for a metal's p."}, "notes": ["Our DFT code projects the states on free atoms' orbitals, made orthogonal by Löwdin's method, and our own script averages over energy, so counts and shares are approximate.", "A shell's centre is the mean energy of the middle 80% of its filled states, over all its element's atoms, and its marks are the means around their 10% and 90% points. Its count includes its share of the bonds, so a formally empty shell has one too.", "Energies are from the Fermi level, and states are counted down to −12 eV, or −17 for Sc 3d and Al 3p. A shell may have gaps between its marks, so its centre is a mean and needn't be a level. Weight in a distant band can pull a mark far out, and the centre too.", "Densities of states are of both spins, and are converged to about 5%, except beside narrow peaks and in dips. Those at the Fermi level are averaged over about 0.1 eV, so beside a steep edge they take in its tail.", "The rest of the states lies in shells that aren't named, such as most elements' outer s, or in no orbital, as between the atoms. Most metals' empty p shells aren't projected on, so their neighbours' counts and shares take in part of that weight.", "The d shell of Sc is wide enough to take in part of the neighbours' states, so its weight in the filled states and at the Fermi level can be too high.", "These states are calculated without spin–orbit coupling, which would split Ir 5d."], "values": {"filled_shells": {"Sc 3d": {"electrons_per_atom": 2.0, "centre_eV": -3.84, "lower_mark_eV": -6.8, "upper_mark_eV": -1.4}, "Ir 5d": {"electrons_per_atom": 8.1, "centre_eV": -3.88, "lower_mark_eV": -6.3, "upper_mark_eV": -2.1}, "Al 3p": {"electrons_per_atom": 2.2, "centre_eV": -5.16, "lower_mark_eV": -8.7, "upper_mark_eV": -2.0}}, "states_at_the_fermi_level_per_eV_per_atom": 0.18, "mean_states_per_eV_per_atom_in_ranges_from_the_fermi_level": {"−1.5 to 0 eV": 0.14, "−0.3 to 0 eV": 0.11, "0 to 0.3 eV": 0.25, "0 to 1.5 eV": 0.47}, "shares_at_the_fermi_level_percent": {"Ir 5d": 72, "Al 3p": 12, "Sc 3d": 8, "the rest": 8}, "states_at_the_fermi_level_per_eV_per_atom_of_its_element": {"Sc 3d": 0.12, "Ir 5d": 0.25, "Al 3p": 0.055}}, "structure": {"cell": {"a": 4.291, "c": 6.148}, "sites": [["Sc", "1a", 0, 0, 0], ["Ir", "4i", 0, 0.5, 0.2606], ["Al", "1b", 0, 0, 0.5], ["Al", "1c", 0.5, 0.5, 0], ["Al", "1d", 0.5, 0.5, 0.5]], "relaxed_in": "r²SCAN", "starting_structure": "a calculated one from the Alexandria database"}, "ground_state": {"method": "r²SCAN", "program": "our DFT code", "energy_above_hull_meV_per_atom": 0, "magnetic_order": "none"}, "notes_on_the_results": {"notes": ["Within 1.5 eV of the Fermi level the density of states, per eV and atom and averaged over about 0.1 eV, is highest (0.77) at +0.55 eV. Within 1.5 eV of the Fermi level it is lowest (0.086) at −0.25 eV."]}, "run_times": {"this_property": ["Our DFT code, r²SCAN single point with density of states (8 atoms, 384 k-points, 2,475-point k-mesh for the density of states): 30 s on 4 vCPUs (AMD EPYC)."]}}